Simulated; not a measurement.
{"formula": "MgIn6Bi", "space_group": "C2/m", "property": "plasma frequency and Fermi velocity", "method": {"name": "r²SCAN", "program": "The DFT code and BoltzTraP2 26.3.1", "known_error": "In our tests on 28 metals, its plasma frequencies missed the measured ones by 13% in the median and were mostly too high, most of all in the magnets Fe and FeSn, at 1.7 and 2.6 times the measured."}, "notes": ["BoltzTraP2 interpolated the bands from 11398 irreducible k-points. The sums over the Fermi surface are at 300 K, without spin–orbit coupling. The plasma frequency is Drude's, unscreened. All electrons are taken to have one mean free path λ, which isn't calculated. Correlations that make electrons heavier are left out."], "values": {"plasma_frequency_eV": 4.85, "rms_fermi_velocity_1e5_m_per_s": 8.19, "resistivity_times_mean_free_path_1e-16_ohm_m2": 18.6, "lowest_plasma_frequency_eV": 3.63, "highest_plasma_frequency_eV": 5.89, "resistivity_times_mean_free_path_along_best_axis_1e-16_ohm_m2": 13.5, "resistivity_times_mean_free_path_along_worst_axis_1e-16_ohm_m2": 27.5}, "structure": {"cell": {"a": 13.552, "b": 4.976, "c": 8.501, "beta": 126.78}, "sites": [["Mg", "2a", 0, 0, 0], ["In", "4i", 0.1157, 0, 0.4276], ["In", "4i", 0.2528, 0, 0.0975], ["In", "4i", 0.3557, 0, 0.8189], ["Bi", "2d", 0, 0.5, 0.5]], "relaxed_in": "r²SCAN", "starting_structure": "a calculated one from the Alexandria database"}, "ground_state": {"method": "r²SCAN", "program": "dft", "energy_above_hull_meV_per_atom": 96, "magnetic_order": "none"}, "notes_on_the_results": {"notes": ["The plasma frequency is 5.89 eV along b, 4.77 at 12° from [10−1] and 3.63 at 19° from [101], with a root mean square of 4.85. On their own k-mesh, these sums have 0.39 states per eV and atom at the Fermi level.", "The resistivity times λ is 13.5 × 10⁻¹⁶ Ω m² along b, 19.6 at 13° from [10−1] and 27.5 at 18° from [101], with a harmonic mean of 18.6.", "The remaining notes are on the crystal's structure and ground state.", "The crystal's relaxation began in space group P-1 with 8 atoms in the primitive cell, and ended within 0.03 Å of the higher symmetry of space group C2/m."]}, "run_times": {"this_property": ["r²SCAN single point with band energies, 13 runs (8 atoms, 224 k-points): from 16 s (bands at 194 k-points) to 97 s (bands at 1,849 k-points) on 16 vCPUs, summing to 9.0 min.", "BoltzTraP2, band interpolation and Boltzmann transport, 3 runs (8 atoms, 5 bands): from 6 s (194 irreducible k-points) to 12 s (1,351 irreducible k-points) on 4 vCPUs (AMD EPYC), summing to 26 s.", "BoltzTraP2, band interpolation and Boltzmann transport, 2 runs (8 atoms, 5 bands): 38 s (3,698 irreducible k-points) and 6.1 min (11,398 irreducible k-points) on 32 vCPUs (AMD EPYC).", "Together these used 6.0 vCPU-hours."]}}